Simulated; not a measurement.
{"formula": "Ba4Ag3Ge20", "space_group": "Pm-3n", "property": "sound speeds, the Debye temperature, and rough estimates of the thermal conductivity", "method": {"name": "Christoffel's equation for sound, starting from the crystal as relaxed in RPBE", "program": "dft", "run_in": "RPBE", "by_quantity": ["Debye temperature, longitudinal speed of sound, transverse speed of sound: RPBE, from the elastic constants"], "in_general": "The elastic constants, from strained cells in the ground state's own method, give the speeds and the Debye temperature. Cahill's model gives the conductivity of a glass, and Slack's formula a rough one for the crystal, with no scattering calculated and the anharmonicity guessed from Poisson's ratio. In our test on 51 measured crystals, with r²SCAN's elastic constants, Slack's was typically off by a factor of 2.6, either way. The ground state's own program gives the stresses. Our own scripts fit the elastic constants to them, and apply the published formulas."}, "caution": "Some of these results are doubtful; see the notes after them.", "values": {"longitudinal_sound_speed_of_a_polycrystal_in_km/s": 3.57, "shear_sound_speed_of_a_polycrystal_in_km/s": 1.83, "Debye_mean_of_the_sound_speeds_in_km/s": 2.04, "highest_sound_speed_in_any_direction_in_km/s": 3.66, "lowest_sound_speed_in_any_direction_in_km/s": 1.66, "acoustic_impedance_of_a_polycrystal_in_MRayl": 20.0, "Debye_temperature_from_the_elastic_constants_in_K": 207, "least_lattice_thermal_conductivity_at_300_K_by_Cahill's_model_in_W/(m_K)": 0.45, "lattice_thermal_conductivity_at_300_K_by_Slack's_formula_in_W/(m_K)": null}, "structure": {"cell": {"a": 11.129}, "sites": [["Ba", "2a", 0, 0, 0], ["Ba", "6c", 0.25, 0, 0.5], ["Ag", "6d", 0.25, 0.5, 0], ["Ge", "16i", 0.1828, 0.1828, 0.1828], ["Ge", "24k", 0, 0.1149, 0.307]], "relaxed_in": "RPBE", "starting_structure": "a calculated one from the Materials Project"}, "notes_on_the_results": {"notes": ["Sound, from the elastic constants by the DFT code's RPBE: in a polycrystal 3.57 km/s lengthwise and 1.83 in shear, from a bulk modulus of 46.6 GPa, a shear modulus of 18.7 GPa and a density of 5.60 g/cm³. Its acoustic impedance is 20.0 MRayl.", "The three waves' speeds in km/s are 3.46, 1.95 and 1.95 along a. Over all directions they range from 1.66 to 3.66.", "Debye temperature: 207 K, from a mean speed of 2.04 km/s, which is over the single crystal's directions and weights the slowest waves most.", "Cahill's model gives 0.45 W/(m K) at 300 K for the conductivity that its lattice would have as a glass, which is roughly the least that it could have.", "In RPBE it is a metal, whose electrons carry and scatter heat, so Slack's estimate is left out.", "A strain moves atoms by up to 0.15 Å, so a constant may depend on the strain's size."]}, "run_times": {"this_calculation": ["RPBE relaxation in a fixed cell for the elastic constants, 7 runs (54 atoms, 6×6×6 k-mesh): from 3.1 min (2 steps) to 39 min (8 steps) on 16 vCPUs, summing to 2.7 h.", "RPBE single point for the elastic constants (54 atoms, 6×6×6 k-mesh): 97 s on 16 vCPUs (Intel Xeon).", "Together these used 43 vCPU-hours."]}}